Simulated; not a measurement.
{"material": "amorphous La₀.₆Zr₀.₄O₁.₇ on GaN", "family": "amorphous insulators on GaN and silicon carbide", "design": {"channel": "GaN", "host": "La", "guest": "Zr", "share": 0.4, "nitrogen": 0}, "what": "one periodic stack of amorphous La₀.₆Zr₀.₄O₁.₇ and GaN(0001), with two interfaces", "formula": "Ga120La22Zr15H18N120O72", "method": "Quenched from the melt with the learned potential PET-MAD, and partly relaxed in r²SCAN with the channel's inner planes held. The barriers use this stack's line-up, HSE06 edges for the channel, and dielectric-dependent PBE0 edges for the vibrating glass. The channel is two mirrored halves, whose backs are capped with hydrogen and face each other across a gap.", "check_against_measurements": {"summary": "Barriers for holes were compared with 18 photoemission values from three groups, mostly of simple oxides on GaN. A change of insulator within one group's values was 0.63 eV off, against 1.03 eV for predicting no change, but among the metal oxides alone it was hardly better than predicting no change. Barriers for electrons failed the same check (1.6 eV off, no better than no change), and oxynitrides, the interface's own dipole and the other properties are unchecked.", "properties": {"barrier for holes": {"bar": "missed, with an error in a change of 0.63 eV, where 0.5 was allowed and predicting no change gives 1.03", "least_change_taken_as_resolved": "0.65 eV"}}, "failed": {"barrier for electrons": "an error in a change of 1.63 eV, against a bar of 0.50 and 1.60 for predicting no change"}}, "known_limit": "Against 12 measured cases on GaN and SiC, ten of this method's conduction edges were within about 0.8 eV, as often high as low. MgO's was about 3 eV too low, and that of an oxide of Al and Ti 1.5 eV too high. So a change in the barrier for electrons between insulators was no better than predicting none.", "caveats": ["By our own rule, a cell is partly crystallised if its cations' strongest Bragg peak is over half a perfect crystal's. Glassy ones have 0.15 to 0.4 of it, and some lie between.", "The hybrid's gaps of these glasses can miss those of real films by about 2 eV either way. Silica's is 9.9 eV against a measured 8.9 (Afanas'ev and Stesmans, 2000), and MgO's barriers on GaN are 2.3 eV for holes and 0.1 for electrons, against a measured 1.2 and 2.8 (Supardan and colleagues, 2019)."], "against_photoemission": "This very pair wasn't compared. In the check's La₂O₃ on GaN, the barrier for holes is 0.97 eV below one group's measured value. This design may miss by another amount.", "quench_ps": 13.8, "partly_crystallised": false, "strongest_bragg_peak_of_the_cations": 0.301, "barriers_ev": {"electrons": 1.967, "holes": 0.426}, "r2scan_gap_at_one_k_point_ev": 1.952, "largest_force_left_ev_angstrom": 0.552, "structure_from_learned_potential": {"lattice_angstrom": [[9.567, 5.524, 0.0], [-9.567, 5.524, 0.0], [0.0, 0.0, 46.7]], "sites_fractional": [["Ga", 0.0033, 0.4993, 0.5994], ["Ga", 0.1717, 0.8329, 0.5938], ["Ga", 0.0032, 0.0001, 0.6013], ["Ga", 0.1765, 0.3384, 0.6013], ["Ga", 0.3379, 0.6648, 0.6005], ["Ga", 0.337, 0.1673, 0.5999], ["Ga", 0.5056, 0.4961, 0.5984], ["Ga", 0.6676, 0.8299, 0.6035], ["Ga", 0.5055, 0.9983, 0.6032], ["Ga", 0.6685, 0.3273, 0.6005], ["Ga", 0.8295, 0.6588, 0.6003], ["Ga", 0.8435, 0.1659, 0.6006], ["N", 0.1708, 0.6659, 0.5865], ["N", 0.3389, 0.999, 0.587], ["N", 0.1682, 0.1659, 0.5875], ["N", 0.3406, 0.5014, 0.5861], ["N", 0.5027, 0.8329, 0.588], ["N", 0.5048, 0.3292, 0.5858], ["N", 0.6703, 0.6674, 0.5868], ["N", 0.8355, 0.9953, 0.5879], ["N", 0.6721, 0.1623, 0.5878], ["N", 0.8343, 0.4965, 0.5868], ["N", 0.001, 0.8294, 0.5883], ["N", 0.0083, 0.3352, 0.5867], ["Ga", 0.1674, 0.665, 0.5441], ["Ga", 0.3364, 0.0018, 0.5445], ["Ga", 0.1667, 0.167, 0.5454], ["Ga", 0.3339, 0.4999, 0.5448], ["Ga", 0.5009, 0.8338, 0.546], ["Ga", 0.501, 0.333, 0.5445], ["Ga", 0.6668, 0.6676, 0.5451], ["Ga", 0.8327, 0.9989, 0.5457], ["Ga", 0.6673, 0.1658, 0.5457], ["Ga", 0.8329, 0.4992, 0.5449], ["Ga", 0.9984, 0.833, 0.5447], ["Ga", 0.0011, 0.3329, 0.5451], ["N", 0.0, 0.5, 0.5315], ["N", 0.1667, 0.8333, 0.5315], ["N", 0.0, 0.0, 0.5315], ["N", 0.1667, 0.3333, 0.5315], ["N", 0.3333, 0.6667, 0.5315], ["N", 0.3333, 0.1667, 0.5315], ["N", 0.5, 0.5, 0.5315], ["N", 0.6667, 0.8333, 0.5315], ["N", 0.5, 0.0, 0.5315], ["N", 0.6667, 0.3333, 0.5315], ["N", 0.8333, 0.6667, 0.5315], ["N", 0.8333, 0.1667, 0.5315], ["Ga", 0.0, 0.5, 0.4896], ["Ga", 0.1667, 0.8333, 0.4896], ["Ga", 0.0, 0.0, 0.4896], ["Ga", 0.1667, 0.3333, 0.4896], ["Ga", 0.3333, 0.6667, 0.4896], ["Ga", 0.3333, 0.1667, 0.4896], ["Ga", 0.5, 0.5, 0.4896], ["Ga", 0.6667, 0.8333, 0.4896], ["Ga", 0.5, 0.0, 0.4896], ["Ga", 0.6667, 0.3333, 0.4896], ["Ga", 0.8333, 0.6667, 0.4896], ["Ga", 0.8333, 0.1667, 0.4896], ["N", 0.1667, 0.6667, 0.4759], ["N", 0.3333, 1.0, 0.4759], ["N", 0.1667, 0.1667, 0.4759], ["N", 0.3333, 0.5, 0.4759], ["N", 0.5, 0.8333, 0.4759], ["N", 0.5, 0.3333, 0.4759], ["N", 0.6667, 0.6667, 0.4759], ["N", 0.8333, 1.0, 0.4759], ["N", 0.6667, 0.1667, 0.4759], ["N", 0.8333, 0.5, 0.4759], ["N", 0.0, 0.8333, 0.4759], ["N", 1.0, 0.3333, 0.4759], ["Ga", 0.1667, 0.6667, 0.434], ["Ga", 0.3333, 1.0, 0.434], ["Ga", 0.1667, 0.1667, 0.434], ["Ga", 0.3333, 0.5, 0.434], ["Ga", 0.5, 0.8333, 0.434], ["Ga", 0.5, 0.3333, 0.434], ["Ga", 0.6667, 0.6667, 0.434], ["Ga", 0.8333, 1.0, 0.434], ["Ga", 0.6667, 0.1667, 0.434], ["Ga", 0.8333, 0.5, 0.434], ["Ga", 0.0, 0.8333, 0.434], ["Ga", 1.0, 0.3333, 0.434], ["N", 0.0, 0.5, 0.4203], ["N", 0.1667, 0.8333, 0.4203], ["N", 0.0, 0.0, 0.4203], ["N", 0.1667, 0.3333, 0.4203], ["N", 0.3333, 0.6667, 0.4203], ["N", 0.3333, 0.1667, 0.4203], ["N", 0.5, 0.5, 0.4203], ["N", 0.6667, 0.8333, 0.4203], ["N", 0.5, 0.0, 0.4203], ["N", 0.6667, 0.3333, 0.4203], ["N", 0.8333, 0.6667, 0.4203], ["N", 0.8333, 0.1667, 0.4203], ["Ga", 0.0, 0.5, 0.3784], ["Ga", 0.1667, 0.8333, 0.3784], ["Ga", 0.0, 0.0, 0.3784], ["Ga", 0.1667, 0.3333, 0.3784], ["Ga", 0.3333, 0.6667, 0.3784], ["Ga", 0.3333, 0.1667, 0.3784], ["Ga", 0.5, 0.5, 0.3784], ["Ga", 0.6667, 0.8333, 0.3784], ["Ga", 0.5, 0.0, 0.3784], ["Ga", 0.6667, 0.3333, 0.3784], ["Ga", 0.8333, 0.6667, 0.3784], ["Ga", 0.8333, 0.1667, 0.3784], ["N", 0.1667, 0.6667, 0.3646], ["N", 0.3333, 1.0, 0.3646], ["N", 0.1667, 0.1667, 0.3646], ["N", 0.3333, 0.5, 0.3646], ["N", 0.5, 0.8333, 0.3646], ["N", 0.5, 0.3333, 0.3646], ["N", 0.6667, 0.6667, 0.3646], ["N", 0.8333, 1.0, 0.3646], ["N", 0.6667, 0.1667, 0.3646], ["N", 0.8333, 0.5, 0.3646], ["N", 0.0, 0.8333, 0.3646], ["N", 1.0, 0.3333, 0.3646], ["H", 0.3333, 1.0, 0.3428], ["H", 0.1667, 0.1667, 0.3428], ["H", 0.3333, 0.5, 0.3428], ["H", 0.5, 0.8333, 0.3428], ["H", 0.6667, 0.6667, 0.3428], ["H", 0.6667, 0.1667, 0.3428], ["H", 0.8333, 0.5, 0.3428], ["H", 0.0, 0.8333, 0.3428], ["H", 1.0, 0.3333, 0.3428], ["Ga", 0.0023, 0.4996, 0.0073], ["Ga", 0.1706, 0.836, 0.9975], ["Ga", 0.9936, 0.9887, 0.9985], ["Ga", 0.165, 0.331, 0.0012], ["Ga", 0.3561, 0.6745, 0.0005], ["Ga", 0.3313, 0.1685, 0.0094], ["Ga", 0.4958, 0.4973, 0.9968], ["Ga", 0.6478, 0.821, 0.0005], ["Ga", 0.5068, 0.0059, 0.9992], ["Ga", 0.665, 0.3307, 0.9977], ["Ga", 0.8318, 0.6625, 0.9991], ["Ga", 0.8368, 0.1649, 0.9986], ["N", 0.1758, 0.6682, 0.0109], ["N", 0.3357, 0.0018, 0.0134], ["N", 0.1591, 0.16, 0.0144], ["N", 0.3332, 0.4982, 0.0136], ["N", 0.4998, 0.845, 0.0172], ["N", 0.5012, 0.3353, 0.0139], ["N", 0.6633, 0.6608, 0.0127], ["N", 0.8257, 0.9906, 0.0118], ["N", 0.6728, 0.1702, 0.013], ["N", 0.8322, 0.4957, 0.0138], ["N", 0.0014, 0.828, 0.0131], ["N", 0.0001, 0.3316, 0.0149], ["Ga", 0.1701, 0.669, 0.0555], ["Ga", 0.3343, 0.9979, 0.0562], ["Ga", 0.1634, 0.1653, 0.0568], ["Ga", 0.3343, 0.5, 0.0554], ["Ga", 0.5008, 0.8354, 0.0573], ["Ga", 0.5031, 0.3367, 0.0562], ["Ga", 0.6661, 0.6659, 0.0549], ["Ga", 0.8317, 0.9984, 0.0546], ["Ga", 0.6677, 0.1671, 0.0548], ["Ga", 0.8313, 0.4993, 0.0561], ["Ga", 0.0001, 0.8327, 0.055], ["Ga", 0.9993, 0.3313, 0.0568], ["N", 0.0, 0.5, 0.0693], ["N", 0.1667, 0.8333, 0.0693], ["N", 0.0, 0.0, 0.0693], ["N", 0.1667, 0.3333, 0.0693], ["N", 0.3333, 0.6667, 0.0693], ["N", 0.3333, 0.1667, 0.0693], ["N", 0.5, 0.5, 0.0693], ["N", 0.6667, 0.8333, 0.0693], ["N", 0.5, 0.0, 0.0693], ["N", 0.6667, 0.3333, 0.0693], ["N", 0.8333, 0.6667, 0.0693], ["N", 0.8333, 0.1667, 0.0693], ["Ga", 0.0, 0.5, 0.1112], ["Ga", 0.1667, 0.8333, 0.1112], ["Ga", 0.0, 0.0, 0.1112], ["Ga", 0.1667, 0.3333, 0.1112], ["Ga", 0.3333, 0.6667, 0.1112], ["Ga", 0.3333, 0.1667, 0.1112], ["Ga", 0.5, 0.5, 0.1112], ["Ga", 0.6667, 0.8333, 0.1112], ["Ga", 0.5, 0.0, 0.1112], ["Ga", 0.6667, 0.3333, 0.1112], ["Ga", 0.8333, 0.6667, 0.1112], ["Ga", 0.8333, 0.1667, 0.1112], ["N", 0.1667, 0.6667, 0.1249], ["N", 0.3333, 1.0, 0.1249], ["N", 0.1667, 0.1667, 0.1249], ["N", 0.3333, 0.5, 0.1249], ["N", 0.5, 0.8333, 0.1249], ["N", 0.5, 0.3333, 0.1249], ["N", 0.6667, 0.6667, 0.1249], ["N", 0.8333, 1.0, 0.1249], ["N", 0.6667, 0.1667, 0.1249], ["N", 0.8333, 0.5, 0.1249], ["N", 0.0, 0.8333, 0.1249], ["N", 1.0, 0.3333, 0.1249], ["Ga", 0.1667, 0.6667, 0.1668], ["Ga", 0.3333, 1.0, 0.1668], ["Ga", 0.1667, 0.1667, 0.1668], ["Ga", 0.3333, 0.5, 0.1668], ["Ga", 0.5, 0.8333, 0.1668], ["Ga", 0.5, 0.3333, 0.1668], ["Ga", 0.6667, 0.6667, 0.1668], ["Ga", 0.8333, 1.0, 0.1668], ["Ga", 0.6667, 0.1667, 0.1668], ["Ga", 0.8333, 0.5, 0.1668], ["Ga", 0.0, 0.8333, 0.1668], ["Ga", 1.0, 0.3333, 0.1668], ["N", 0.0, 0.5, 0.1805], ["N", 0.1667, 0.8333, 0.1805], ["N", 0.0, 0.0, 0.1805], ["N", 0.1667, 0.3333, 0.1805], ["N", 0.3333, 0.6667, 0.1805], ["N", 0.3333, 0.1667, 0.1805], ["N", 0.5, 0.5, 0.1805], ["N", 0.6667, 0.8333, 0.1805], ["N", 0.5, 0.0, 0.1805], ["N", 0.6667, 0.3333, 0.1805], ["N", 0.8333, 0.6667, 0.1805], ["N", 0.8333, 0.1667, 0.1805], ["Ga", 0.0, 0.5, 0.2225], ["Ga", 0.1667, 0.8333, 0.2225], ["Ga", 0.0, 0.0, 0.2225], ["Ga", 0.1667, 0.3333, 0.2225], ["Ga", 0.3333, 0.6667, 0.2225], ["Ga", 0.3333, 0.1667, 0.2225], ["Ga", 0.5, 0.5, 0.2225], ["Ga", 0.6667, 0.8333, 0.2225], ["Ga", 0.5, 0.0, 0.2225], ["Ga", 0.6667, 0.3333, 0.2225], ["Ga", 0.8333, 0.6667, 0.2225], ["Ga", 0.8333, 0.1667, 0.2225], ["N", 0.1667, 0.6667, 0.2362], ["N", 0.3333, 1.0, 0.2362], ["N", 0.1667, 0.1667, 0.2362], ["N", 0.3333, 0.5, 0.2362], ["N", 0.5, 0.8333, 0.2362], ["N", 0.5, 0.3333, 0.2362], ["N", 0.6667, 0.6667, 0.2362], ["N", 0.8333, 1.0, 0.2362], ["N", 0.6667, 0.1667, 0.2362], ["N", 0.8333, 0.5, 0.2362], ["N", 0.0, 0.8333, 0.2362], ["N", 1.0, 0.3333, 0.2362], ["H", 0.3333, 1.0, 0.258], ["H", 0.1667, 0.1667, 0.258], ["H", 0.3333, 0.5, 0.258], ["H", 0.5, 0.8333, 0.258], ["H", 0.6667, 0.6667, 0.258], ["H", 0.6667, 0.1667, 0.258], ["H", 0.8333, 0.5, 0.258], ["H", 0.0, 0.8333, 0.258], ["H", 1.0, 0.3333, 0.258], ["Zr", 0.9788, 0.8137, 0.6618], ["La", 0.6087, 0.9609, 0.759], ["O", 0.7983, 0.8576, 0.8478], ["O", 0.2248, 0.1835, 0.9259], ["O", 0.1775, 0.946, 0.7477], ["O", 0.0104, 0.9843, 0.6413], ["La", 0.7491, 0.3281, 0.7272], ["O", 0.7009, 0.8703, 0.7248], ["O", 0.1544, 0.3116, 0.9629], ["O", 0.0628, 0.8209, 0.8055], ["La", 0.4598, 0.2808, 0.8628], ["O", 0.0077, 0.5088, 0.6387], ["O", 0.6827, 0.3244, 0.6406], ["La", 0.6587, 0.023, 0.843], ["O", 0.8285, 0.6351, 0.9611], ["O", 0.2706, 0.0278, 0.8389], ["O", 0.5662, 0.8088, 0.8806], ["O", 0.5902, 0.1873, 0.8313], ["O", 0.9647, 0.4417, 0.7517], ["La", 0.6001, 0.6271, 0.7406], ["Zr", 0.4419, 0.1171, 0.6685], ["O", 0.7381, 0.1712, 0.6907], ["Zr", 0.6128, 0.3037, 0.7952], ["Zr", 0.2058, 0.8777, 0.7098], ["La", 0.6709, 0.6452, 0.8248], ["O", 0.5164, 0.3972, 0.8161], ["O", 0.4368, 0.5902, 0.8231], ["La", 0.9332, 0.6298, 0.7744], ["O", 0.1526, 0.6757, 0.7121], ["O", 0.0911, 0.3215, 0.9094], ["O", 0.3183, 0.643, 0.6398], ["O", 0.0963, 0.1704, 0.7243], ["O", 0.3542, 0.64, 0.6919], ["Zr", 0.0097, 0.1342, 0.9346], ["O", 0.5237, 0.4831, 0.6375], ["O", 0.3529, 0.1615, 0.638], ["O", 0.8505, 0.0837, 0.7695], ["O", 0.1943, 0.858, 0.9588], ["La", 0.9482, 0.9719, 0.7486], ["O", 0.199, 0.5047, 0.7878], ["O", 0.9934, 0.9795, 0.9593], ["O", 0.342, 0.9269, 0.8996], ["O", 0.6361, 0.314, 0.9593], ["La", 0.7547, 0.238, 0.9261], ["La", 0.091, 0.1927, 0.6738], ["O", 0.0524, 0.7418, 0.875], ["La", 0.6493, 0.4942, 0.9239], ["O", 0.7459, 0.9967, 0.9207], ["La", 0.8852, 0.4907, 0.8633], ["Zr", 0.1648, 0.6131, 0.6695], ["O", 0.5032, 0.7251, 0.9713], ["O", 0.8251, 0.2457, 0.8771], ["O", 0.2209, 0.3599, 0.6398], ["Zr", 0.2497, 0.9819, 0.7901], ["Zr", 0.3681, 0.7061, 0.7989], ["O", 0.1331, 0.1011, 0.7906], ["La", 0.339, 0.5796, 0.8694], ["La", 0.4859, 0.8325, 0.9287], ["O", 0.5808, 0.8746, 0.8052], ["Zr", 0.3934, 0.5156, 0.6647], ["O", 0.8608, 0.49, 0.913], ["La", 0.5963, 0.9039, 0.6791], ["La", 0.2125, 0.5056, 0.7338], ["O", 0.887, 0.188, 0.6394], ["La", 0.0007, 0.7415, 0.9281], ["Zr", 0.0198, 0.2663, 0.8686], ["O", 0.9806, 0.835, 0.7028], ["O", 0.4606, 0.4514, 0.9582], ["O", 0.6918, 0.2018, 0.7716], ["O", 0.5875, 0.5775, 0.6902], ["O", 0.8228, 0.6507, 0.641], ["O", 0.8285, 0.4798, 0.687], ["O", 0.654, 0.8226, 0.6423], ["O", 0.8308, 0.455, 0.8084], ["O", 0.4425, 0.7043, 0.7586], ["La", 0.2982, 0.3505, 0.8002], ["O", 0.0922, 0.4624, 0.8557], ["O", 0.7969, 0.7358, 0.9101], ["Zr", 0.2975, 0.4057, 0.9303], ["O", 0.2506, 0.0633, 0.6891], ["O", 0.3409, 0.8676, 0.7835], ["O", 0.974, 0.0553, 0.8894], ["O", 0.4164, 0.9642, 0.7018], ["Zr", 0.2442, 0.8622, 0.8622], ["Zr", 0.8598, 0.3253, 0.6625], ["O", 0.3205, 0.5976, 0.9191], ["O", 0.3722, 0.4269, 0.7525], ["O", 0.0518, 0.4072, 0.6856], ["O", 0.7868, 0.7295, 0.7759], ["O", 0.4124, 0.1797, 0.7771], ["O", 0.3247, 0.762, 0.8417], ["O", 0.5043, 0.0038, 0.6428], ["O", 0.3022, 0.3685, 0.6932], ["O", 0.9038, 0.1457, 0.8322], ["O", 0.68, 0.5039, 0.8634], ["La", 0.3326, 0.2271, 0.7293], ["O", 0.5438, 0.2385, 0.9046], ["Zr", 0.7748, 0.8776, 0.8912], ["Zr", 0.6653, 0.4777, 0.6673], ["La", 0.3715, 0.0975, 0.9372], ["O", 0.6818, 0.4504, 0.7583], ["O", 0.5133, 0.0131, 0.9596], ["O", 0.8802, 0.1895, 0.9604], ["O", 0.5401, 0.2946, 0.6932], ["La", 0.9311, 0.2951, 0.7909], ["La", 0.0314, 0.0112, 0.8348], ["O", 0.1487, 0.7935, 0.662], ["O", 0.1957, 0.2651, 0.8475], ["O", 0.4241, 0.4364, 0.8952]]}, "structure_after_r2scan": {"lattice_angstrom": [[9.567, 5.524, 0.0], [-9.567, 5.524, 0.0], [0.0, 0.0, 46.7]], "sites_fractional": [["Ga", 0.0001, 0.4999, 0.5992], ["Ga", 0.1691, 0.831, 0.6014], ["Ga", 0.0009, 0.0025, 0.6006], ["Ga", 0.1746, 0.3409, 0.6012], ["Ga", 0.3359, 0.6668, 0.6003], ["Ga", 0.3337, 0.1674, 0.6002], ["Ga", 0.5029, 0.4976, 0.5989], ["Ga", 0.6646, 0.8323, 0.6045], ["Ga", 0.5023, 0.0002, 0.6035], ["Ga", 0.6654, 0.3292, 0.6011], ["Ga", 0.8268, 0.6601, 0.6003], ["Ga", 0.8404, 0.1675, 0.6015], ["N", 0.1682, 0.6679, 0.587], ["N", 0.3329, 0.9968, 0.588], ["N", 0.1669, 0.1687, 0.5872], ["N", 0.3392, 0.5035, 0.5859], ["N", 0.5012, 0.8353, 0.588], ["N", 0.502, 0.3306, 0.586], ["N", 0.6677, 0.6695, 0.587], ["N", 0.8324, 0.9973, 0.5879], ["N", 0.6698, 0.1647, 0.5881], ["N", 0.8311, 0.4973, 0.5867], ["N", 0.0009, 0.8306, 0.589], ["N", 0.0054, 0.3356, 0.5867], ["Ga", 0.1673, 0.667, 0.545], ["Ga", 0.3342, 0.9997, 0.5457], ["Ga", 0.1668, 0.1675, 0.5455], ["Ga", 0.3339, 0.5003, 0.5449], ["Ga", 0.5009, 0.8342, 0.5462], ["Ga", 0.5007, 0.3331, 0.5449], ["Ga", 0.6666, 0.6681, 0.5455], ["Ga", 0.8322, 0.9992, 0.546], ["Ga", 0.667, 0.1661, 0.5461], ["Ga", 0.8324, 0.4992, 0.5451], ["Ga", 0.0001, 0.833, 0.5457], ["Ga", 0.0008, 0.333, 0.5453], ["N", 0.0, 0.5, 0.5315], ["N", 0.1667, 0.8333, 0.5315], ["N", 0.0, 0.0, 0.5315], ["N", 0.1667, 0.3333, 0.5315], ["N", 0.3333, 0.6667, 0.5315], ["N", 0.3333, 0.1667, 0.5315], ["N", 0.5, 0.5, 0.5315], ["N", 0.6667, 0.8333, 0.5315], ["N", 0.5, 0.0, 0.5315], ["N", 0.6667, 0.3333, 0.5315], ["N", 0.8333, 0.6667, 0.5315], ["N", 0.8333, 0.1667, 0.5315], ["Ga", 0.0, 0.5, 0.4896], ["Ga", 0.1667, 0.8333, 0.4896], ["Ga", 0.0, 0.0, 0.4896], ["Ga", 0.1667, 0.3333, 0.4896], ["Ga", 0.3333, 0.6667, 0.4896], ["Ga", 0.3333, 0.1667, 0.4896], ["Ga", 0.5, 0.5, 0.4896], ["Ga", 0.6667, 0.8333, 0.4896], ["Ga", 0.5, 0.0, 0.4896], ["Ga", 0.6667, 0.3333, 0.4896], ["Ga", 0.8333, 0.6667, 0.4896], ["Ga", 0.8333, 0.1667, 0.4896], ["N", 0.1667, 0.6667, 0.4759], ["N", 0.3333, 1.0, 0.4759], ["N", 0.1667, 0.1667, 0.4759], ["N", 0.3333, 0.5, 0.4759], ["N", 0.5, 0.8333, 0.4759], ["N", 0.5, 0.3333, 0.4759], ["N", 0.6667, 0.6667, 0.4759], ["N", 0.8333, 1.0, 0.4759], ["N", 0.6667, 0.1667, 0.4759], ["N", 0.8333, 0.5, 0.4759], ["N", 0.0, 0.8333, 0.4759], ["N", 1.0, 0.3333, 0.4759], ["Ga", 0.1667, 0.6667, 0.434], ["Ga", 0.3333, 1.0, 0.434], ["Ga", 0.1667, 0.1667, 0.434], ["Ga", 0.3333, 0.5, 0.434], ["Ga", 0.5, 0.8333, 0.434], ["Ga", 0.5, 0.3333, 0.434], ["Ga", 0.6667, 0.6667, 0.434], ["Ga", 0.8333, 1.0, 0.434], ["Ga", 0.6667, 0.1667, 0.434], ["Ga", 0.8333, 0.5, 0.434], ["Ga", 0.0, 0.8333, 0.434], ["Ga", 1.0, 0.3333, 0.434], ["N", 0.0, 0.5, 0.4203], ["N", 0.1667, 0.8333, 0.4203], ["N", 0.0, 0.0, 0.4203], ["N", 0.1667, 0.3333, 0.4203], ["N", 0.3333, 0.6667, 0.4203], ["N", 0.3333, 0.1667, 0.4203], ["N", 0.5, 0.5, 0.4203], ["N", 0.6667, 0.8333, 0.4203], ["N", 0.5, 0.0, 0.4203], ["N", 0.6667, 0.3333, 0.4203], ["N", 0.8333, 0.6667, 0.4203], ["N", 0.8333, 0.1667, 0.4203], ["Ga", 0.0, 0.5, 0.3784], ["Ga", 0.1667, 0.8333, 0.3784], ["Ga", 0.0, 0.0, 0.3784], ["Ga", 0.1667, 0.3333, 0.3784], ["Ga", 0.3333, 0.6667, 0.3784], ["Ga", 0.3333, 0.1667, 0.3784], ["Ga", 0.5, 0.5, 0.3784], ["Ga", 0.6667, 0.8333, 0.3784], ["Ga", 0.5, 0.0, 0.3784], ["Ga", 0.6667, 0.3333, 0.3784], ["Ga", 0.8333, 0.6667, 0.3784], ["Ga", 0.8333, 0.1667, 0.3784], ["N", 0.1667, 0.6667, 0.3646], ["N", 0.3333, 1.0, 0.3646], ["N", 0.1667, 0.1667, 0.3646], ["N", 0.3333, 0.5, 0.3646], ["N", 0.5, 0.8333, 0.3646], ["N", 0.5, 0.3333, 0.3646], ["N", 0.6667, 0.6667, 0.3646], ["N", 0.8333, 1.0, 0.3646], ["N", 0.6667, 0.1667, 0.3646], ["N", 0.8333, 0.5, 0.3646], ["N", 0.0, 0.8333, 0.3646], ["N", 1.0, 0.3333, 0.3646], ["H", 0.3333, 1.0, 0.3428], ["H", 0.1667, 0.1667, 0.3428], ["H", 0.3333, 0.5, 0.3428], ["H", 0.5, 0.8333, 0.3428], ["H", 0.6667, 0.6667, 0.3428], ["H", 0.6667, 0.1667, 0.3428], ["H", 0.8333, 0.5, 0.3428], ["H", 0.0, 0.8333, 0.3428], ["H", 1.0, 0.3333, 0.3428], ["Ga", 0.0004, 0.5001, 0.0066], ["Ga", 0.169, 0.8364, 0.9969], ["Ga", 0.9922, 0.9892, 0.998], ["Ga", 0.1641, 0.3339, 0.0013], ["Ga", 0.355, 0.6765, 0.9999], ["Ga", 0.3306, 0.1693, 0.0092], ["Ga", 0.4943, 0.497, 0.9974], ["Ga", 0.6446, 0.8213, 0.9991], ["Ga", 0.5046, 0.0068, 0.9988], ["Ga", 0.6639, 0.3321, 0.9976], ["Ga", 0.8309, 0.6635, 0.9995], ["Ga", 0.8337, 0.1621, 0.9974], ["N", 0.1742, 0.6685, 0.011], ["N", 0.3336, 0.0021, 0.0135], ["N", 0.1586, 0.1622, 0.014], ["N", 0.3321, 0.5003, 0.0138], ["N", 0.499, 0.846, 0.017], ["N", 0.5001, 0.3358, 0.0144], ["N", 0.6613, 0.6624, 0.0126], ["N", 0.8244, 0.9899, 0.0116], ["N", 0.672, 0.1705, 0.0128], ["N", 0.8312, 0.4962, 0.0143], ["N", 0.001, 0.8297, 0.0133], ["N", 0.9959, 0.3304, 0.0144], ["Ga", 0.1702, 0.669, 0.055], ["Ga", 0.3342, 0.9978, 0.0558], ["Ga", 0.1631, 0.1654, 0.0563], ["Ga", 0.3341, 0.5006, 0.0553], ["Ga", 0.5008, 0.8356, 0.0568], ["Ga", 0.503, 0.3366, 0.0562], ["Ga", 0.6657, 0.6664, 0.0546], ["Ga", 0.8311, 0.998, 0.0541], ["Ga", 0.6678, 0.1671, 0.0544], ["Ga", 0.8312, 0.4993, 0.056], ["Ga", 0.0002, 0.833, 0.0547], ["Ga", 0.9983, 0.331, 0.0562], ["N", 0.0, 0.5, 0.0693], ["N", 0.1667, 0.8333, 0.0693], ["N", 0.0, 0.0, 0.0693], ["N", 0.1667, 0.3333, 0.0693], ["N", 0.3333, 0.6667, 0.0693], ["N", 0.3333, 0.1667, 0.0693], ["N", 0.5, 0.5, 0.0693], ["N", 0.6667, 0.8333, 0.0693], ["N", 0.5, 0.0, 0.0693], ["N", 0.6667, 0.3333, 0.0693], ["N", 0.8333, 0.6667, 0.0693], ["N", 0.8333, 0.1667, 0.0693], ["Ga", 0.0, 0.5, 0.1112], ["Ga", 0.1667, 0.8333, 0.1112], ["Ga", 0.0, 0.0, 0.1112], ["Ga", 0.1667, 0.3333, 0.1112], ["Ga", 0.3333, 0.6667, 0.1112], ["Ga", 0.3333, 0.1667, 0.1112], ["Ga", 0.5, 0.5, 0.1112], ["Ga", 0.6667, 0.8333, 0.1112], ["Ga", 0.5, 0.0, 0.1112], ["Ga", 0.6667, 0.3333, 0.1112], ["Ga", 0.8333, 0.6667, 0.1112], ["Ga", 0.8333, 0.1667, 0.1112], ["N", 0.1667, 0.6667, 0.1249], ["N", 0.3333, 1.0, 0.1249], ["N", 0.1667, 0.1667, 0.1249], ["N", 0.3333, 0.5, 0.1249], ["N", 0.5, 0.8333, 0.1249], ["N", 0.5, 0.3333, 0.1249], ["N", 0.6667, 0.6667, 0.1249], ["N", 0.8333, 1.0, 0.1249], ["N", 0.6667, 0.1667, 0.1249], ["N", 0.8333, 0.5, 0.1249], ["N", 0.0, 0.8333, 0.1249], ["N", 1.0, 0.3333, 0.1249], ["Ga", 0.1667, 0.6667, 0.1668], ["Ga", 0.3333, 1.0, 0.1668], ["Ga", 0.1667, 0.1667, 0.1668], ["Ga", 0.3333, 0.5, 0.1668], ["Ga", 0.5, 0.8333, 0.1668], ["Ga", 0.5, 0.3333, 0.1668], ["Ga", 0.6667, 0.6667, 0.1668], ["Ga", 0.8333, 1.0, 0.1668], ["Ga", 0.6667, 0.1667, 0.1668], ["Ga", 0.8333, 0.5, 0.1668], ["Ga", 0.0, 0.8333, 0.1668], ["Ga", 1.0, 0.3333, 0.1668], ["N", 0.0, 0.5, 0.1805], ["N", 0.1667, 0.8333, 0.1805], ["N", 0.0, 0.0, 0.1805], ["N", 0.1667, 0.3333, 0.1805], ["N", 0.3333, 0.6667, 0.1805], ["N", 0.3333, 0.1667, 0.1805], ["N", 0.5, 0.5, 0.1805], ["N", 0.6667, 0.8333, 0.1805], ["N", 0.5, 0.0, 0.1805], ["N", 0.6667, 0.3333, 0.1805], ["N", 0.8333, 0.6667, 0.1805], ["N", 0.8333, 0.1667, 0.1805], ["Ga", 0.0, 0.5, 0.2225], ["Ga", 0.1667, 0.8333, 0.2225], ["Ga", 0.0, 0.0, 0.2225], ["Ga", 0.1667, 0.3333, 0.2225], ["Ga", 0.3333, 0.6667, 0.2225], ["Ga", 0.3333, 0.1667, 0.2225], ["Ga", 0.5, 0.5, 0.2225], ["Ga", 0.6667, 0.8333, 0.2225], ["Ga", 0.5, 0.0, 0.2225], ["Ga", 0.6667, 0.3333, 0.2225], ["Ga", 0.8333, 0.6667, 0.2225], ["Ga", 0.8333, 0.1667, 0.2225], ["N", 0.1667, 0.6667, 0.2362], ["N", 0.3333, 1.0, 0.2362], ["N", 0.1667, 0.1667, 0.2362], ["N", 0.3333, 0.5, 0.2362], ["N", 0.5, 0.8333, 0.2362], ["N", 0.5, 0.3333, 0.2362], ["N", 0.6667, 0.6667, 0.2362], ["N", 0.8333, 1.0, 0.2362], ["N", 0.6667, 0.1667, 0.2362], ["N", 0.8333, 0.5, 0.2362], ["N", 0.0, 0.8333, 0.2362], ["N", 1.0, 0.3333, 0.2362], ["H", 0.3333, 1.0, 0.258], ["H", 0.1667, 0.1667, 0.258], ["H", 0.3333, 0.5, 0.258], ["H", 0.5, 0.8333, 0.258], ["H", 0.6667, 0.6667, 0.258], ["H", 0.6667, 0.1667, 0.258], ["H", 0.8333, 0.5, 0.258], ["H", 0.0, 0.8333, 0.258], ["H", 1.0, 0.3333, 0.258], ["Zr", 0.9788, 0.8201, 0.6586], ["La", 0.601, 0.9708, 0.7659], ["O", 0.8034, 0.8491, 0.8523], ["O", 0.22, 0.1905, 0.9282], ["O", 0.162, 0.9492, 0.7494], ["O", 0.0046, 0.992, 0.6404], ["La", 0.7367, 0.3343, 0.7284], ["O", 0.6858, 0.8858, 0.7276], ["O", 0.1411, 0.3228, 0.9633], ["O", 0.0555, 0.8298, 0.8079], ["La", 0.4443, 0.2927, 0.8633], ["O", 0.9972, 0.5072, 0.6382], ["O", 0.6745, 0.3294, 0.6411], ["La", 0.6346, 0.0512, 0.8501], ["O", 0.8302, 0.6334, 0.9621], ["O", 0.2592, 0.043, 0.8394], ["O", 0.5371, 0.7564, 0.8787], ["O", 0.5783, 0.2105, 0.8328], ["O", 0.9461, 0.4617, 0.7534], ["La", 0.5797, 0.6392, 0.7414], ["Zr", 0.4364, 0.1246, 0.6685], ["O", 0.7242, 0.1773, 0.6911], ["Zr", 0.5947, 0.3226, 0.7951], ["Zr", 0.1953, 0.8925, 0.7113], ["La", 0.6326, 0.6658, 0.8275], ["O", 0.4984, 0.4137, 0.817], ["O", 0.3952, 0.5842, 0.824], ["La", 0.9094, 0.6476, 0.7759], ["O", 0.1389, 0.691, 0.7069], ["O", 0.0894, 0.3306, 0.9083], ["O", 0.318, 0.6498, 0.6395], ["O", 0.0867, 0.1784, 0.7234], ["O", 0.3443, 0.6475, 0.6922], ["Zr", 0.0177, 0.1441, 0.9344], ["O", 0.5181, 0.4896, 0.6378], ["O", 0.3426, 0.1675, 0.6385], ["O", 0.8478, 0.1121, 0.7719], ["O", 0.1915, 0.8557, 0.9584], ["La", 0.9351, 0.9936, 0.7495], ["O", 0.1744, 0.5124, 0.7875], ["O", 0.9935, 0.9805, 0.9591], ["O", 0.3221, 0.9311, 0.8983], ["O", 0.6292, 0.3174, 0.9597], ["La", 0.7417, 0.2407, 0.9259], ["La", 0.0899, 0.1985, 0.6727], ["O", 0.0289, 0.7612, 0.876], ["La", 0.6403, 0.5021, 0.9238], ["O", 0.6657, 0.9998, 0.9067], ["La", 0.8636, 0.5068, 0.8634], ["Zr", 0.1585, 0.6205, 0.6672], ["O", 0.4983, 0.7306, 0.9701], ["O", 0.8061, 0.2636, 0.8777], ["O", 0.2162, 0.3699, 0.6395], ["Zr", 0.2368, 0.9944, 0.7915], ["Zr", 0.3424, 0.7117, 0.801], ["O", 0.1108, 0.1041, 0.791], ["La", 0.3015, 0.5652, 0.87], ["La", 0.4529, 0.8314, 0.9271], ["O", 0.5604, 0.873, 0.8125], ["Zr", 0.3896, 0.5262, 0.6649], ["O", 0.8508, 0.5072, 0.9128], ["La", 0.585, 0.9114, 0.6805], ["La", 0.1902, 0.5138, 0.7336], ["O", 0.8783, 0.192, 0.6402], ["La", 0.9881, 0.7601, 0.9284], ["Zr", 0.9923, 0.2698, 0.8691], ["O", 0.9842, 0.8423, 0.6997], ["O", 0.4526, 0.4528, 0.9595], ["O", 0.6691, 0.2126, 0.7732], ["O", 0.5812, 0.5873, 0.6906], ["O", 0.8156, 0.6543, 0.6407], ["O", 0.8199, 0.4836, 0.6873], ["O", 0.6458, 0.8288, 0.6431], ["O", 0.8096, 0.4716, 0.809], ["O", 0.4289, 0.7176, 0.7621], ["La", 0.2758, 0.3553, 0.7997], ["O", 0.0533, 0.4536, 0.8516], ["O", 0.7691, 0.7528, 0.9176], ["Zr", 0.293, 0.4217, 0.9319], ["O", 0.2428, 0.0711, 0.6891], ["O", 0.3395, 0.8901, 0.7866], ["O", 0.9397, 0.0608, 0.8942], ["O", 0.4027, 0.9694, 0.7005], ["Zr", 0.2186, 0.8687, 0.8614], ["Zr", 0.8511, 0.3302, 0.6635], ["O", 0.2957, 0.5988, 0.9211], ["O", 0.3493, 0.4378, 0.7522], ["O", 0.0448, 0.4165, 0.6858], ["O", 0.7609, 0.7431, 0.7779], ["O", 0.3905, 0.1965, 0.7787], ["O", 0.2841, 0.7513, 0.8434], ["O", 0.4988, 0.0116, 0.6428], ["O", 0.2968, 0.3762, 0.6926], ["O", 0.8701, 0.1399, 0.8355], ["O", 0.657, 0.5132, 0.8668], ["La", 0.3285, 0.2448, 0.7291], ["O", 0.5333, 0.242, 0.9048], ["Zr", 0.7411, 0.8703, 0.8912], ["Zr", 0.6584, 0.4854, 0.6679], ["La", 0.3674, 0.1043, 0.9369], ["O", 0.6562, 0.4576, 0.7578], ["O", 0.5073, 0.0176, 0.9598], ["O", 0.8604, 0.1639, 0.9585], ["O", 0.531, 0.3021, 0.6934], ["La", 0.9184, 0.3229, 0.7948], ["La", 0.0151, 0.0202, 0.8355], ["O", 0.1451, 0.7977, 0.6481], ["O", 0.1697, 0.2713, 0.8481], ["O", 0.4034, 0.4381, 0.8967]]}, "definitions": "The barrier for holes is the channel's valence edge less the insulator's, and that for electrons is the insulator's conduction edge less the channel's. By our own rule, the glass's valence edge passes over one filled level for every 20 anions, which in oxides usually puts it 0.2 to 0.7 eV under the highest, and with nitrogen can put it further. Its conduction edge passes over up to as many empty levels that are spread over fewer than ten atoms.", "run_times": ["r²SCAN and HSE06 on the channel's crystal (4 atoms): 11 s on 16 vCPUs (Intel Xeon).", "melt, quench and vibrations of the glass with PET-MAD, 6 runs (100 atoms): 2,197 to 2,716 s each on 4 vCPUs (AMD EPYC).", "r²SCAN relaxation of the glass in the DFT code, 6 runs (100 atoms): 167 to 1,066 s each on 16 vCPUs (AMD EPYC, Intel Xeon).", "levels of the glass in the DFT code, once with HSE06 and twice with dielectric-dependent PBE0, 6 runs (100 atoms): 274 to 711 s each on 16 vCPUs (AMD EPYC, Intel Xeon).", "melt and quench of the insulator on the channel with PET-MAD, 10 runs (277 atoms): 741 to 1,752 s each on 16 vCPUs (AMD EPYC, Intel Xeon).", "r²SCAN relaxation of the stack in the DFT code, 10 runs (367 atoms): 676 to 1,892 s each on 16 vCPUs (Intel Xeon)."]}